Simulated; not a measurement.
{"formula": "Cs3V2Cl9", "space_group": "P6_3/mmc", "property": "magnetocrystalline anisotropy and orbital moments", "method": {"name": "r²SCAN with spin–orbit coupling, by second variation with a local stand-in for r²SCAN's exchange–correlation kernel in the spins' response", "program": "dft", "known_error": "Our tests hardly cover such a crystal, and so don't give its error."}, "notes": ["These values belong to the calculated collinear order, which may well not be the real one, and another order would have others.", "Spin–orbit coupling is added to the collinear state by second variation. In r²SCAN the spin moments within atomic spheres are V ±1.69 μB. This calculation leaves out the U, so its moments and gap differ from the ground state's. Without spin–orbit coupling, and on a rough k-mesh, the gap is about 0.8 eV.", "Orbital moments are means over a site's atoms, within atomic spheres, in second variation, and positive where parallel to the atom's spin.", "The finest k-mesh has 256 points, with 413 empty bands and a smearing of 0.05 eV.", "The anisotropy is for 0 K, and includes the dipolar energy. We haven't tested the orbital moments against measurements.", "The remaining notes are on the crystal's structure and ground state.", "In our tests on five chlorides and bromides, the gap in r²SCAN with a U was up to 1.5 eV too narrow.", "r²SCAN+U+rVV10 can choose the wrong magnetic order, or give one to a crystal that really has none."], "caution": "Some of these results are doubtful; see the notes after them.", "values": {"anisotropy_constant_MJ_per_m3": -0.088, "anisotropy_energy_meV_per_magnetic_atom": -0.11, "easy_plane_at_right_angles_to": "c", "direction_is_clear_of_the_known_error": null, "orbital_moments_μB": {"spins along c": {"V": -0.019}, "spins along a": {"V": -0.036}}}, "structure": {"cell": {"a": 7.19, "c": 17.747}, "sites": [["Cs", "2b", 0, 0, 0.25], ["Cs", "4f", "1/3", "2/3", 0.0799], ["V", "4f", "1/3", "2/3", 0.6569], ["Cl", "6h", 0.5152, 0.0304, 0.25], ["Cl", "12k", 0.1748, 0.3496, 0.5899]], "relaxed_in": "r²SCAN+U+rVV10 (U = 1 eV on V)", "starting_structure": "a calculated one from the Materials Project"}, "ground_state": {"method": "r²SCAN+U+rVV10", "program": "dft", "energy_above_hull_meV_per_atom": 0, "magnetic_order": "antiferromagnetic", "kind_of_order_is_decided_in_this_method": false}, "notes_on_the_results": {"notes": ["In the calculated order, spins are opposed in all of the V–V pairs at 3.30 Å. The real crystal's pattern can be another.", "These values may be far off, even in sign, since it is an insulator whose V has 2 of one spin's d orbitals, and none of the other's, over 80% full.", "The spins come out lying in the plane at right angles to c. Along c they cost 0.109 meV per magnetic atom more, so K = −0.088 MJ/m³. In our tests on insulators semilocal functionals have missed by as much as this K, so which direction is easiest is in some doubt.", "In meV per magnetic atom, the energy along a less that along c is made of −0.099 from spin–orbit coupling in second variation and −0.010 from the dipolar fields of every atom's moment, an anion's too (without a sample's shape). Half the change in each element's spin–orbit energy is Cs +0.009, V −0.082, Cl −0.024. That splits what two elements cause together equally between them, and would add up to the first part if second order were exact.", "The DFT code's own check of how the spins respond is poor here, so second variation may be far off a self-consistent result.", "The remaining notes are on the crystal's structure and ground state.", "The magnetic order is undecided, since the lowest states are too close to rank with confidence.", "The gap depends on the order: in r²SCAN+U+rVV10 and on the same k-points, another state, with a net moment of 4.0 μB per formula unit, has a gap that is 0.28 eV narrower."]}, "run_times": {"this_property": ["r²SCAN single point with force-theorem magnetic anisotropy, 2 runs (28 atoms, 32 k-points, spin-polarised): 1.8 min and 6.1 min (256-point k-mesh for the non-self-consistent bands) on 16 vCPUs (AMD EPYC).", "pymatgen, Ewald sums of magnetic dipoles: 1 s on 4 vCPUs (AMD EPYC).", "Together these used 2.1 vCPU-hours."]}}